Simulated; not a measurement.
{"formula": "Ba3CaLa2Cu6O13", "space_group": "Cm", "property": "orbital make-up of the electronic states", "method": {"name": "r²SCAN+U (U = 3 eV on Cu), with Löwdin's projections of the states", "program": "our DFT code", "known_error": "In our tests on eleven compounds of Cr to Ni, VASP's U, which acts on other orbitals than our DFT code's, gave the d states 1 to 9 points more of the valence edge, in one made the lowest empty state another band's, and moved the d states' centre up by up to 0.4 eV and the anion's p down by up to 0.6 in the five where those were compared, while another choice of orbitals often changes a share by 10 to 60% of itself."}, "notes": ["Our DFT code projects the states on free atoms' orbitals, made orthogonal by Löwdin's method, and our own script averages over energy, so counts and shares are approximate.", "A shell's centre is the mean energy of the middle 80% of its filled states, over all its element's atoms, and its marks are the means around their 10% and 90% points. Its count includes its share of the bonds, so a formally empty shell has one too.", "What a shell has below the lowest energy that is counted, as in the 2s bands of N, O and F, is left out, so its count can be short.", "Energies are from the valence-band top, and states are counted down to −12 eV, or −17 for Ba 5p. A shell may have gaps between its marks, so its centre is a mean and needn't be a level. Weight in a distant band can pull a mark far out, and the centre too.", "The U lowers the filled states of the shell that it acts on and raises the empty ones, so these figures depend on its size.", "The shares of the highest filled and the lowest empty state are means over any states that are degenerate with them. Those within 0.3 eV can differ, since a flatter band nearby can outweigh that state.", "The rest of the states lies in shells that aren't named, such as most elements' outer s, or in no orbital, as between the atoms. Most metals' empty p shells aren't projected on, so their neighbours' counts and shares take in part of that weight.", "The empty d shells of Ba and Ca are projected on for the shares, and not for the counts.", "The d shells of Ba, Ca and La are wide enough to take in part of the neighbours' states, so their weight in the filled states can be too high.", "The f shell of La is empty in the free atom, so its count is mixed in from other states, and its weight in the filled states depends much on the projection.", "These states are calculated without spin–orbit coupling, which would split Ba 5p.", "The remaining notes are on the crystal's structure and ground state.", "In our tests on ten oxides and oxychlorides of divalent Cu, the gap in r²SCAN with a U missed measured ones by 0.4 eV on average, and was from 1.0 too narrow to 0.4 too wide.", "r²SCAN+U can choose the wrong magnetic order, or give one to a crystal that really has none."], "caution": "The crystal's structure or ground state is in some doubt; see the notes after the results.", "structure": {"cell": {"a": 7.774, "b": 7.891, "c": 12.284, "beta": 107.67}, "sites": [["Ba", "2a", 0, 0, 0], ["Ba", "2a", 0.1951, 0, 0.3779], ["Ba", "2a", 0.5107, 0, 0.0115], ["Ca", "2a", 0.6905, 0, 0.3934], ["La", "2a", 0.3513, 0, 0.6899], ["La", "2a", 0.8506, 0, 0.6877], ["Cu", "4b", 0.025, 0.2505, 0.5326], ["Cu", "4b", 0.175, 0.2496, 0.8432], ["Cu", "4b", 0.3511, 0.2748, 0.2004], ["O", "2a", 0.0284, 0, 0.5476], ["O", "2a", 0.1657, 0, 0.8245], ["O", "2a", 0.5396, 0, 0.5585], ["O", "2a", 0.6666, 0, 0.8269], ["O", "2a", 0.7919, 0, 0.2288], ["O", "4b", 0.27, 0.241, 0.0456], ["O", "4b", 0.2865, 0.2505, 0.5546], ["O", "4b", 0.4159, 0.2506, 0.8244], ["O", "4b", 0.4692, 0.2074, 0.3452]], "relaxed_in": "r²SCAN+U (U = 3 eV on Cu)", "starting_structure": "a calculated one from the Alexandria database"}, "values": {"filled_shells": {"Ba 5p": {"electrons_per_atom": 5.9, "centre_eV": -11.17, "lower_mark_eV": -11.5, "upper_mark_eV": -10.2}, "La 5d": {"electrons_per_atom": 1.2, "centre_eV": -3.01, "lower_mark_eV": -5.4, "upper_mark_eV": -1.4}, "La 4f": {"electrons_per_atom": 0.3, "centre_eV": -1.79, "lower_mark_eV": -4.4, "upper_mark_eV": -0.7}, "Cu 3d": {"electrons_per_atom": 9.2, "centre_eV": -3.72, "lower_mark_eV": -5.3, "upper_mark_eV": -1.4}, "O 2p": {"electrons_per_atom": 5.1, "centre_eV": -2.29, "lower_mark_eV": -5.0, "upper_mark_eV": -0.6}}, "shares_within_0.3_eV_of_the_valence_band_top_percent": {"O 2p": 70, "Cu 3d": 24, "Ba 5d": 1, "Ca 3d": 1, "the rest": 3}, "shares_within_0.3_eV_of_the_conduction_band_bottom_percent": {"Cu 3d": 61, "O 2p": 25, "Ba 5d": 1, "La 4f": 1, "La 5d": 1, "the rest": 12}, "shares_of_the_highest_filled_state_percent": {"O 2p": 74, "Cu 3d": 20, "La 4f": 1, "La 5d": 1, "Ba 5d": 1, "the rest": 3}, "shares_of_the_lowest_empty_state_percent": {"Cu 3d": 69, "O 2p": 15, "La 4f": 1, "La 5d": 1, "the rest": 15}}, "ground_state": {"method": "r²SCAN+U", "program": "our DFT code", "energy_above_hull_meV_per_atom": 30, "magnetic_order": "antiferromagnetic"}, "notes_on_the_results": {"notes": ["The highest energy at which Ba 5p holds most of the states is −10.79 eV, and the next band begins 4.20 eV above that.", "The remaining notes are on the crystal's structure and ground state.", "Another structure of this formula, one from the Materials Project in space group Cm too but with its atoms arranged differently, lies 10 meV per atom below the crystal.", "The electrons with a U may settle in several states, and this is the lowest that a search found in this cell."]}, "run_times": {"this_property": ["Our DFT code, r²SCAN+U single point with density of states, 2 runs (25 atoms, 75 k-points, 500-point k-mesh for the density of states, spin-polarised): 10 to 12 min each on 16 vCPUs (Intel Xeon).", "Of these, the runs added for the analysis of the shells (methods run: r²SCAN+U) used 2.7 vCPU-hours.", "Of these, the runs added for the analysis of the band edges (methods run: r²SCAN+U) used 3.1 vCPU-hours.", "A calculation may also rest on runs that weren't added for it."]}}